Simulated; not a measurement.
{"formula": "LaY2Sc2", "space_group": "P4/mbm", "property": "Bader charges", "method": {"name": "r²SCAN, with Bader's analysis of the density", "program": "our DFT code", "known_error": "In our tests on over 100 crystals, our DFT code's and VASP's mean charges of an element differed by 0.01 e in the median, and by about 0.3 e at most, in perchlorates, where our DFT code's match a calculation with all the electrons."}, "notes": ["A Bader charge is not an oxidation state: in a salt it's usually smaller, and in an alloy it also counts how the atoms share the space.", "Our own script averages the atoms' charges, and gives any maximum of the density on a bond between two like atoms of a non-metal or metalloid to those atoms.", "Electrons between the atoms, as in an electride, count as an atom's unless the density has a maximum there."], "caution": "Some of these results are doubtful; see the notes after them.", "structure": {"cell": {"a": 9.223, "c": 3.655}, "sites": [["La", "2a", 0, 0, 0], ["Y", "4g", 0.1284, 0.6284, 0], ["Sc", "4h", 0.332, 0.832, 0.5]], "relaxed_in": "r²SCAN", "starting_structure": "a calculated one from the Alexandria database"}, "values": {"mean_charges_e": {"La": 0.76, "Y": null, "Sc": null}, "mean_basin_volumes_Å3": {"La": 32.0, "Y": 30.5, "Sc": 29.4}, "electrons_outside_the_atoms_per_formula_unit": null}, "ground_state": {"method": "r²SCAN", "program": "our DFT code", "energy_above_hull_meV_per_atom": 109, "magnetic_order": "none"}, "notes_on_the_results": {"notes": ["The density has maxima away from the nuclei, whose 0.41 electrons per formula unit belong to no atom.", "Some are so faint that a small change of the density could remove them. Y has +0.04 e with them and about −0.06 without and Sc has −0.22 e with them and about −0.32 without, so these charges are not settled.", "The basins leave out 2% of the cell, where the density is under 0.001 electrons per bohr³ or belongs to no atom."]}, "run_times": {"this_property": ["Our DFT code, r²SCAN single point with Bader charges (10 atoms, 288 k-points): 85 s on 4 vCPUs (Intel Xeon)."]}}